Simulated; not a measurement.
{"material": "amorphous Mg₀.₆Al₀.₄O₁.₂ on monolayer MoS₂", "family": "amorphous insulators on monolayer channels", "design": {"channel": "MoS2", "host": "Mg", "guest": "Al", "share": 0.4, "nitrogen": 0}, "what": "one periodic stack of amorphous Mg₀.₆Al₀.₄O₁.₂ and monolayer MoS₂, with two interfaces", "formula": "Al26Mg39Mo12H8O82S24", "method": "A stack is periodic, with one perfect trigonal prismatic sheet of 12 formula units between the two faces of a film of the insulator. The film was melted and quenched alone by the learned potential PET-MAD, with every mass set to 25 u, and four hydrogens on each face, which extra anions balance (two H₂O in an oxide). Restraints kept it within 21 Å, the anions apart, and each hydrogen on an anion near its face. That potential, with D3's dispersion, laid the sheet on the film and set the stack's height. Then r²SCAN+rVV10 relaxed its atoms for up to about eight steps at Γ, and r²SCAN at one other k-point lined up the sheet and the film's middle by the potentials at their atoms. The insulator's edges are medians over 6 cells of the glass alone, which PET-MAD quenched and r²SCAN relaxed. They are from PBE0 with 1/ε∞ of exact exchange, in one snapshot of PET-MAD's zero-point and 300 K vibrations. The sheet is cut from the 2H crystal, as r²SCAN+rVV10 relaxes that. Its edges are the free sheet's in HSE06, each moved as spin–orbit coupling moves r²SCAN's. The code is our DFT code, but for the crystal, the spin–orbit shifts and the glass's ε∞, which are VASP's.", "check_against_measurements": {"summary": "This method failed its check, against 20 barriers for holes by photoemission on MoS₂ and WS₂ of one or more layers. A change of insulator was 1.31 eV off (root mean square), where 0.5 was allowed and predicting no change gives 1.28. The values were 1.0 eV off, and the worst, one each of TiO₂ and ZnO, 2.5 eV. Three changes of channel on silica were 0.95 eV off, against 0.57. Six conduction edges by internal photoemission were from 0.4 eV too low to 1.4 eV too high. These figures are from before hydrogen was tethered to the anions in the melt. The channel's gap, which the barrier for electrons subtracts, is unchecked, as are the density, the permittivity and the bonds.", "properties": {}}, "caveats": ["The barriers rest on the dipoles of the film's faces, which the potential and the assumed amount of hydrogen set, and the standard errors leave that out. The potential feels no long-range field, and nothing keeps a film unpolarised. So a stack's barriers are for the film's middle, between faces whose own can differ by 2 eV. An insulator that is grown on a sheet may meet it quite differently, and its screening of the sheet's gap isn't included.", "A stack has a gap if r²SCAN gives it over 0.3 eV at its one k-point. The others are averaged in, and the mean is unsound if they are the majority.", "By our own rule, a cell is partly crystallised if its cations' strongest Bragg peak is over half a perfect crystal's. Glassy ones have 0.15 to 0.4 of it, and some lie between.", "The hybrid's gaps of these glasses can miss those of real films by about 2 eV either way. Silica's is 9.9 eV against a measured 8.9 (Afanas'ev and Stesmans, 2000).", "The quick quench leaves defects in some films, such as molecules of water, or silicon with under four anions."], "this_stack": {"electron_barrier_ev": 3.029, "hole_barrier_ev": 1.281, "r2scan_gap_at_one_k_point_ev": 1.271}, "mean_of_all_stacks": {"electron_barrier_ev": 2.762, "hole_barrier_ev": 1.548, "percent_with_a_gap": 100.0}, "partly_crystallised": false, "strongest_bragg_peak_of_the_cations": 0.218, "closest_pair_across_without_hydrogen": {"atoms": "S–O", "angstrom": 2.96}, "hydrogens_on_no_anion": 0, "oxygens_with_two_or_more_hydrogens": 0, "quench_ps": 15.6, "structure_from_learned_potential": {"lattice_angstrom": [[11.0, 0.0, 0.0], [-5.5, 9.526, 0.0], [0.0, 0.0, 26.386]], "sites_fractional": [["Mo", 0.1737, 0.6744, 0.0516], ["S", 0.8402, 0.3414, 0.9929], ["S", 0.8409, 0.3418, 0.1108], ["Mo", 0.34, 0.0081, 0.0519], ["S", 0.0077, 0.6746, 0.9927], ["S", 0.0074, 0.6746, 0.1107], ["Mo", 0.1743, 0.1743, 0.0514], ["S", 0.8419, 0.8395, 0.993], ["S", 0.841, 0.8409, 0.1106], ["Mo", 0.3409, 0.5079, 0.0512], ["S", 0.0078, 0.1743, 0.9924], ["S", 0.0077, 0.1747, 0.1104], ["Mo", 0.5057, 0.84, 0.0516], ["S", 0.1739, 0.5082, 0.9925], ["S", 0.1754, 0.5084, 0.1101], ["Mo", 0.5073, 0.3413, 0.0516], ["S", 0.1742, 0.0075, 0.9928], ["S", 0.174, 0.0085, 0.1107], ["Mo", 0.6743, 0.6739, 0.0517], ["S", 0.3411, 0.3412, 0.9924], ["S", 0.3409, 0.3418, 0.1099], ["Mo", 0.8423, 0.0073, 0.0513], ["S", 0.5087, 0.6755, 0.9927], ["S", 0.5072, 0.6743, 0.1104], ["Mo", 0.6734, 0.1759, 0.0522], ["S", 0.3397, 0.8413, 0.9927], ["S", 0.3404, 0.8417, 0.1108], ["Mo", 0.8409, 0.5084, 0.0518], ["S", 0.5069, 0.1746, 0.9929], ["S", 0.5063, 0.175, 0.1109], ["Mo", 0.0081, 0.841, 0.0519], ["S", 0.6743, 0.5077, 0.9929], ["S", 0.6738, 0.5078, 0.1106], ["Mo", 0.0079, 0.3414, 0.0515], ["S", 0.6729, 0.0098, 0.994], ["S", 0.6754, 0.007, 0.109], ["O", 0.6432, 0.586, 0.7236], ["O", 0.7404, 0.2457, 0.6877], ["Mg", 0.8458, 0.5578, 0.593], ["Al", 0.2162, 0.1544, 0.2721], ["Mg", 0.2404, 0.6289, 0.6657], ["O", 0.3559, 0.6042, 0.4719], ["Al", 0.7344, 0.8102, 0.3865], ["Al", 0.0347, 0.7836, 0.5074], ["Al", 0.0543, 0.9229, 0.7836], ["Al", 0.098, 0.3285, 0.7204], ["Mg", 0.1568, 0.6008, 0.456], ["O", 0.0651, 0.9641, 0.5189], ["O", 0.404, 0.8558, 0.3076], ["Al", 0.4405, 0.255, 0.6174], ["O", 0.3728, 0.2496, 0.3144], ["O", 0.2716, 0.6675, 0.7914], ["O", 0.098, 0.8049, 0.816], ["O", 0.0386, 0.4655, 0.2234], ["O", 0.4859, 0.0067, 0.7381], ["Mg", 0.1041, 0.0964, 0.6797], ["Mg", 0.5702, 0.0828, 0.8063], ["Al", 0.4019, 0.6403, 0.4068], ["O", 0.7608, 0.1301, 0.7885], ["Mg", 0.7346, 0.201, 0.2659], ["O", 0.9035, 0.6208, 0.6621], ["O", 0.6131, 0.0664, 0.2139], ["O", 0.7682, 0.6651, 0.3807], ["Mg", 0.8264, 0.1054, 0.4022], ["Mg", 0.0863, 0.3452, 0.2687], ["Al", 0.1014, 0.3178, 0.4674], ["O", 0.9979, 0.5817, 0.4086], ["O", 0.9803, 0.0093, 0.8159], ["Mg", 0.5911, 0.4909, 0.4019], ["O", 0.6559, 0.98, 0.6487], ["O", 0.4569, 0.9141, 0.8431], ["O", 0.7792, 0.8906, 0.5494], ["O", 0.4296, 0.6942, 0.7001], ["Mg", 0.2506, 0.1297, 0.5282], ["O", 0.049, 0.8428, 0.4356], ["O", 0.1702, 0.7558, 0.6934], ["O", 0.7339, 0.8532, 0.7151], ["O", 0.0005, 0.9017, 0.6516], ["Al", 0.0705, 0.7824, 0.6394], ["O", 0.0333, 0.983, 0.2719], ["O", 0.1171, 0.4169, 0.4122], ["O", 0.4446, 0.1613, 0.6696], ["O", 0.1835, 0.7581, 0.5042], ["Al", 0.9776, 0.4269, 0.3802], ["O", 0.0906, 0.4393, 0.5113], ["O", 0.5918, 0.7147, 0.6197], ["Mg", 0.9476, 0.9102, 0.5811], ["Mg", 0.3121, 0.9608, 0.6899], ["O", 0.7809, 0.8513, 0.4492], ["Mg", 0.9812, 0.9777, 0.4541], ["Al", 0.1193, 0.8855, 0.2853], ["O", 0.926, 0.4934, 0.789], ["O", 0.1211, 0.2125, 0.3189], ["Mg", 0.5305, 0.7906, 0.8692], ["O", 0.0774, 0.473, 0.7038], ["Al", 0.597, 0.8097, 0.6723], ["O", 0.5566, 0.7699, 0.3769], ["O", 0.5442, 0.1422, 0.3001], ["Mg", 0.6039, 0.3384, 0.3073], ["Mg", 0.4552, 0.8119, 0.7654], ["Mg", 0.096, 0.1959, 0.839], ["Mg", 0.9221, 0.3206, 0.8077], ["O", 0.2474, 0.2922, 0.4823], ["O", 0.4145, 0.4293, 0.7744], ["O", 0.4785, 0.4256, 0.6384], ["O", 0.8202, 0.2763, 0.3893], ["Al", 0.0247, 0.3891, 0.5747], ["O", 0.1965, 0.9452, 0.3449], ["Mg", 0.7286, 0.7159, 0.5045], ["O", 0.2103, 0.2738, 0.2281], ["Mg", 0.4432, 0.9871, 0.2515], ["Al", 0.5519, 0.5573, 0.5927], ["Al", 0.9516, 0.0673, 0.304], ["O", 0.5753, 0.5191, 0.4736], ["O", 0.1896, 0.0394, 0.7388], ["Mg", 0.2346, 0.8878, 0.41], ["Al", 0.5901, 0.4606, 0.7751], ["Al", 0.5735, 0.1842, 0.7129], ["O", 0.4085, 0.7982, 0.5654], ["O", 0.9933, 0.7427, 0.5741], ["O", 0.7152, 0.9158, 0.894], ["O", 0.8537, 0.9725, 0.3573], ["O", 0.7791, 0.4082, 0.2707], ["Mg", 0.6681, 0.4321, 0.508], ["Mg", 0.8333, 0.7432, 0.6889], ["O", 0.3736, 0.5945, 0.8754], ["O", 0.6152, 0.8021, 0.8021], ["O", 0.9556, 0.208, 0.5802], ["Al", 0.9583, 0.5236, 0.2696], ["Mg", 0.3011, 0.5083, 0.8085], ["O", 0.6978, 0.5747, 0.563], ["O", 0.2798, 0.0251, 0.2562], ["Mg", 0.839, 0.0818, 0.5251], ["Mg", 0.7767, 0.0689, 0.7156], ["O", 0.3758, 0.0383, 0.5224], ["Al", 0.305, 0.8737, 0.5539], ["Mg", 0.8944, 0.4404, 0.6794], ["O", 0.8899, 0.1673, 0.2748], ["O", 0.0661, 0.7086, 0.277], ["Mg", 0.8954, 0.6415, 0.8109], ["Al", 0.6289, 0.2006, 0.4078], ["Al", 0.4839, 0.9028, 0.3696], ["Mg", 0.102, 0.6243, 0.7541], ["O", 0.6103, 0.34, 0.3796], ["Al", 0.3771, 0.0881, 0.3318], ["O", 0.6985, 0.5891, 0.8178], ["O", 0.2732, 0.1964, 0.8412], ["Al", 0.7112, 0.7342, 0.7712], ["O", 0.2631, 0.1898, 0.5983], ["O", 0.2449, 0.8943, 0.6137], ["Mg", 0.8037, 0.0048, 0.8309], ["Mg", 0.264, 0.3648, 0.6126], ["O", 0.8948, 0.7789, 0.7602], ["O", 0.425, 0.0457, 0.392], ["O", 0.6296, 0.0292, 0.4046], ["Al", 0.3983, 0.4659, 0.4828], ["O", 0.3082, 0.7376, 0.3957], ["Mg", 0.3325, 0.221, 0.7692], ["O", 0.1897, 0.5006, 0.6056], ["Mg", 0.6086, 0.8884, 0.5779], ["O", 0.1156, 0.3409, 0.7882], ["O", 0.4089, 0.4842, 0.3986], ["Al", 0.5598, 0.1502, 0.5269], ["O", 0.9556, 0.1464, 0.4619], ["O", 0.2426, 0.3367, 0.6886], ["O", 0.9478, 0.2241, 0.8689], ["O", 0.4034, 0.4936, 0.5522], ["O", 0.667, 0.0853, 0.55], ["O", 0.8622, 0.6368, 0.4849], ["O", 0.8858, 0.4048, 0.6006], ["O", 0.0405, 0.4773, 0.3186], ["Mg", 0.3061, 0.6055, 0.5453], ["O", 0.2909, 0.5206, 0.3026], ["O", 0.5528, 0.2795, 0.7666], ["Mg", 0.2298, 0.6708, 0.3172], ["O", 0.6353, 0.2548, 0.4734], ["O", 0.9732, 0.1614, 0.7007], ["Mg", 0.2881, 0.3636, 0.3468], ["O", 0.56, 0.2816, 0.5677], ["Mg", 0.4393, 0.5027, 0.7021], ["Mg", 0.7668, 0.1785, 0.6165], ["Al", 0.9072, 0.6727, 0.4189], ["Mg", 0.2589, 0.7978, 0.8389], ["H", 0.6513, 0.0259, 0.1918], ["H", 0.2395, 0.2828, 0.1933], ["H", 0.371, 0.5616, 0.2804], ["H", 0.0204, 0.4581, 0.1877], ["H", 0.3703, 0.5453, 0.9058], ["H", 0.7639, 0.9274, 0.9251], ["H", 0.9238, 0.2223, 0.9039], ["H", 0.3433, 0.2413, 0.8669]]}, "structure_after_r2scan": {"lattice_angstrom": [[11.0, 0.0, 0.0], [-5.5, 9.526, 0.0], [0.0, 0.0, 26.386]], "sites_fractional": [["Mo", 0.2096, 0.737, 0.0495], ["S", 0.8759, 0.4035, 0.9903], ["S", 0.8761, 0.4041, 0.1083], ["Mo", 0.3763, 0.0704, 0.0497], ["S", 0.0433, 0.7372, 0.9901], ["S", 0.0432, 0.7372, 0.1088], ["Mo", 0.2094, 0.2365, 0.0495], ["S", 0.877, 0.9033, 0.9905], ["S", 0.8764, 0.9039, 0.1086], ["Mo", 0.3756, 0.57, 0.0497], ["S", 0.0436, 0.2371, 0.9902], ["S", 0.0423, 0.2368, 0.1085], ["Mo", 0.5433, 0.9044, 0.0495], ["S", 0.2095, 0.5704, 0.9902], ["S", 0.2096, 0.5706, 0.1087], ["Mo", 0.5435, 0.4038, 0.0496], ["S", 0.2101, 0.0704, 0.9903], ["S", 0.2096, 0.0702, 0.109], ["Mo", 0.7093, 0.7369, 0.0495], ["S", 0.3764, 0.4035, 0.9904], ["S", 0.3763, 0.4034, 0.1088], ["Mo", 0.8762, 0.0704, 0.0491], ["S", 0.5414, 0.7362, 0.9907], ["S", 0.5428, 0.7374, 0.1088], ["Mo", 0.7091, 0.2369, 0.0499], ["S", 0.3764, 0.9039, 0.9903], ["S", 0.3762, 0.9035, 0.1088], ["Mo", 0.8765, 0.571, 0.0494], ["S", 0.5428, 0.2369, 0.9904], ["S", 0.5426, 0.2369, 0.1092], ["Mo", 0.0436, 0.9038, 0.0496], ["S", 0.7096, 0.5705, 0.9902], ["S", 0.71, 0.5708, 0.1087], ["Mo", 0.0433, 0.404, 0.0493], ["S", 0.7094, 0.0719, 0.9904], ["S", 0.7109, 0.0707, 0.1084], ["O", 0.6359, 0.5704, 0.7229], ["O", 0.7244, 0.235, 0.6899], ["Mg", 0.8516, 0.5542, 0.5969], ["Al", 0.1923, 0.1289, 0.2734], ["Mg", 0.2337, 0.6022, 0.662], ["O", 0.3392, 0.5748, 0.4673], ["Al", 0.7254, 0.7879, 0.3909], ["Al", 0.0345, 0.7745, 0.5068], ["Al", 0.0331, 0.9182, 0.7964], ["Al", 0.0851, 0.309, 0.7179], ["Mg", 0.1545, 0.5881, 0.4547], ["O", 0.0685, 0.9538, 0.5158], ["O", 0.4005, 0.8235, 0.3036], ["Al", 0.4372, 0.2336, 0.6163], ["O", 0.3427, 0.2268, 0.3163], ["O", 0.2595, 0.6545, 0.7932], ["O", 0.0765, 0.7938, 0.8239], ["O", 0.0246, 0.4423, 0.2214], ["O", 0.4929, 0.9935, 0.7391], ["Mg", 0.0974, 0.0804, 0.6918], ["Mg", 0.5613, 0.0687, 0.8084], ["Al", 0.3762, 0.5977, 0.3996], ["O", 0.7531, 0.1213, 0.7917], ["Mg", 0.7061, 0.1684, 0.2678], ["O", 0.919, 0.6216, 0.6657], ["O", 0.5778, 0.0426, 0.2135], ["O", 0.7675, 0.6519, 0.3825], ["Mg", 0.7913, 0.0732, 0.4107], ["Mg", 0.0445, 0.3025, 0.2663], ["Al", 0.0915, 0.3009, 0.4667], ["O", 0.9944, 0.5613, 0.4052], ["O", 0.9589, 0.9965, 0.8337], ["Mg", 0.5911, 0.4768, 0.4029], ["O", 0.6004, 0.9477, 0.6488], ["O", 0.4411, 0.9025, 0.8456], ["O", 0.7962, 0.8888, 0.5571], ["O", 0.4159, 0.6666, 0.7006], ["Mg", 0.2577, 0.1195, 0.5193], ["O", 0.0449, 0.833, 0.4313], ["O", 0.1946, 0.7519, 0.6904], ["O", 0.7198, 0.8354, 0.7096], ["O", 0.0236, 0.9011, 0.6544], ["Al", 0.0896, 0.7795, 0.6394], ["O", 0.0146, 0.9562, 0.2827], ["O", 0.1123, 0.3895, 0.4076], ["O", 0.4326, 0.132, 0.6687], ["O", 0.1853, 0.7568, 0.4967], ["Al", 0.9662, 0.3987, 0.3797], ["O", 0.0695, 0.4232, 0.5061], ["O", 0.5639, 0.6899, 0.6142], ["Mg", 0.9745, 0.915, 0.5828], ["Mg", 0.3756, 0.9284, 0.6687], ["O", 0.7686, 0.837, 0.4534], ["Mg", 0.9727, 0.9635, 0.4533], ["Al", 0.111, 0.8658, 0.2871], ["O", 0.9123, 0.4855, 0.7741], ["O", 0.0946, 0.1963, 0.3181], ["Mg", 0.5141, 0.7778, 0.8678], ["O", 0.0726, 0.4573, 0.7008], ["Al", 0.5764, 0.7818, 0.6689], ["O", 0.5468, 0.7367, 0.3774], ["O", 0.519, 0.1241, 0.3035], ["Mg", 0.596, 0.3267, 0.3044], ["Mg", 0.4418, 0.7933, 0.7634], ["Mg", 0.072, 0.1951, 0.8439], ["Mg", 0.9124, 0.3174, 0.8033], ["O", 0.2357, 0.2719, 0.4797], ["O", 0.4022, 0.4148, 0.7725], ["O", 0.4837, 0.4036, 0.639], ["O", 0.807, 0.2507, 0.391], ["Al", 0.0257, 0.3881, 0.5717], ["O", 0.2171, 0.9207, 0.3425], ["Mg", 0.7298, 0.7054, 0.5091], ["O", 0.1775, 0.2434, 0.228], ["Mg", 0.4111, 0.9675, 0.2565], ["Al", 0.541, 0.5306, 0.5916], ["Al", 0.9272, 0.0423, 0.3087], ["O", 0.5779, 0.5056, 0.4748], ["O", 0.1633, 0.0493, 0.758], ["Mg", 0.2463, 0.8882, 0.4172], ["Al", 0.578, 0.4475, 0.7747], ["Al", 0.556, 0.1708, 0.716], ["O", 0.4278, 0.7963, 0.548], ["O", 0.9994, 0.7379, 0.5747], ["O", 0.6931, 0.9159, 0.897], ["O", 0.8336, 0.9549, 0.3629], ["O", 0.7661, 0.3819, 0.2668], ["Mg", 0.6847, 0.431, 0.5075], ["Mg", 0.8469, 0.7466, 0.6895], ["O", 0.374, 0.5786, 0.8747], ["O", 0.6076, 0.7937, 0.8006], ["O", 0.0027, 0.2185, 0.5799], ["Al", 0.946, 0.4998, 0.2695], ["Mg", 0.288, 0.4899, 0.8085], ["O", 0.6977, 0.56, 0.5653], ["O", 0.2461, 0.001, 0.2482], ["Mg", 0.8614, 0.0814, 0.5332], ["Mg", 0.7524, 0.0535, 0.7152], ["O", 0.3869, 0.0318, 0.5182], ["Al", 0.3156, 0.8622, 0.544], ["Mg", 0.8837, 0.4331, 0.6902], ["O", 0.8564, 0.1258, 0.2726], ["O", 0.0514, 0.6852, 0.2797], ["Mg", 0.8847, 0.6293, 0.8067], ["Al", 0.6118, 0.19, 0.4081], ["Al", 0.4779, 0.8556, 0.3645], ["Mg", 0.1049, 0.6155, 0.7478], ["O", 0.6162, 0.3356, 0.3751], ["Al", 0.3726, 0.0937, 0.3435], ["O", 0.6878, 0.5763, 0.8171], ["O", 0.2632, 0.2314, 0.854], ["Al", 0.6969, 0.7196, 0.7678], ["O", 0.2709, 0.1728, 0.5898], ["O", 0.2587, 0.8656, 0.6061], ["Mg", 0.7771, 0.9799, 0.8293], ["Mg", 0.215, 0.314, 0.6029], ["O", 0.8846, 0.7829, 0.7634], ["O", 0.408, 0.0856, 0.4073], ["O", 0.5921, 0.0078, 0.3976], ["Al", 0.3944, 0.4437, 0.4777], ["O", 0.3059, 0.7283, 0.3961], ["Mg", 0.3209, 0.2128, 0.7848], ["O", 0.1937, 0.501, 0.5989], ["Mg", 0.6136, 0.8804, 0.5754], ["O", 0.1025, 0.3278, 0.7859], ["O", 0.4016, 0.4475, 0.4034], ["Al", 0.5698, 0.141, 0.5255], ["O", 0.9438, 0.1294, 0.4639], ["O", 0.2229, 0.3112, 0.6823], ["O", 0.9568, 0.2711, 0.8714], ["O", 0.3985, 0.4668, 0.5486], ["O", 0.6846, 0.0834, 0.5501], ["O", 0.8665, 0.6274, 0.4847], ["O", 0.8839, 0.3933, 0.6009], ["O", 0.0256, 0.4463, 0.3164], ["Mg", 0.3267, 0.5977, 0.5423], ["O", 0.3043, 0.5346, 0.3308], ["O", 0.5361, 0.2616, 0.7706], ["Mg", 0.2081, 0.6625, 0.324], ["O", 0.6431, 0.2519, 0.4737], ["O", 0.9523, 0.139, 0.7044], ["Mg", 0.2536, 0.3324, 0.356], ["O", 0.5768, 0.2557, 0.5751], ["Mg", 0.4231, 0.4705, 0.6982], ["Mg", 0.7327, 0.1895, 0.6157], ["Al", 0.9102, 0.659, 0.4177], ["Mg", 0.2434, 0.7878, 0.8375], ["H", 0.6112, 0.9844, 0.1994], ["H", 0.206, 0.2512, 0.1933], ["H", 0.3859, 0.5869, 0.3096], ["H", 0.9921, 0.4281, 0.187], ["H", 0.3927, 0.5223, 0.8978], ["H", 0.7558, 0.8927, 0.9142], ["H", 0.9013, 0.2444, 0.9016], ["H", 0.3036, 0.2334, 0.8864]]}, "definitions": "The barrier for holes is the channel's valence edge less the insulator's, and that for electrons is the insulator's conduction edge less the channel's. By our own rule, the glass's valence edge passes over one filled level for every 20 anions, which in oxides usually puts it 0.2 to 0.7 eV under the highest, and with nitrogen can put it further. Its conduction edge passes over up to as many empty levels that are spread over fewer than ten atoms.", "run_times": ["r²SCAN and HSE06 on the channel in our DFT code, 2 runs (3 to 12 atoms): 8 to 30 s each on 16 vCPUs (AMD EPYC, Intel Xeon).", "melt, quench and vibrations of the glass with PET-MAD, 6 runs (132 atoms): 1,480 to 3,333 s each on 4 vCPUs (AMD EPYC, Intel Xeon).", "r²SCAN relaxation of the glass in our DFT code, 6 runs (132 atoms): 103 to 296 s each on 16 vCPUs (AMD EPYC).", "levels of the glass in our DFT code, once with HSE06 and twice with dielectric-dependent PBE0, 6 runs (132 atoms): 271 to 443 s each on 16 vCPUs (AMD EPYC).", "melt and quench of the film with PET-MAD, 16 runs (155 atoms): 2,309 to 3,369 s each on 4 vCPUs (AMD EPYC).", "relaxation of the sheet on the film with PET-MAD and D3, 16 runs (191 atoms): 580 to 854 s each on 4 vCPUs (AMD EPYC).", "r²SCAN+rVV10 relaxation of the stack in our DFT code, 16 runs (191 atoms): 63 to 221 s each on 16 vCPUs (AMD EPYC, Intel Xeon)."]}